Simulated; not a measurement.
{"material": "amorphous SiO₂/largely crystalline HfO₂ with an oxide layer of La, at 3.6×10¹⁴ cations/cm²", "family": "thinner and thicker dipole layers between amorphous silica and largely crystalline hafnia", "design": {"dopant": "La", "codopant": null, "share": 50, "cations": 4}, "added_cations_1e14_per_cm2": {"La": 3.63}, "method": "Learned potentials made this structure. NEP89 quenched the two films, and PET-MAD relaxed them, and then, with every mass set to 25 u, melted the middle of the stack at 5000 K, held it at 3200 K for 4.5 ps, cooled it to 1400 K in 9 ps and then to 100 K, and relaxed it. r²SCAN at 500 eV (PAW, Γ point, dipole correction) then relaxed it for up to 12 steps, towards 0.12 eV/Å. Atoms tagged 0 stayed where the potentials put them, and those tagged 2 moved as one body. The undoped stacks' and crystalline oxides' values were calculated beforehand in the DFT code, with the same PAW files. A threshold shift is the vacuum step of a blank, which is the same stack with a layer of HfO₂, less this stack's. The blank's layer has as many cations as this one. What HSE06 adds to the blank is taken from a blank with eight. No cell was tested for whether bonds still join the silica to the hafnia.", "check_against_measurements": "At this dose the method failed its check. With La, Al and Y, mean shifts from the blank were 0.165 V off, where predicting no shift gives 0.166, though the three came out in the measured order. From the stack with no layer, which wasn't the check's zero, they were 0.05 V off. The measured values were interpolated or scaled from other doses, and the other elements and quantities are unchecked at this one. Measured with La alone, in other stacks: −55 mV for each 10¹⁴/cm² (Suarez-Segovia et al., IEEE Electron Device Letters), and −0.35 V from a cap of unknown dose (Sato et al., VLSI Symposium 2008).", "limits": "There is no silicon channel, gate metal or fixed charge, and the layer was put at the interface by hand. The potentials have no explicit long-range electrostatics. PET-MAD's energies favour large dipoles more than r²SCAN's do, so it probably exaggerates differences between layers. The slab's free faces can set its gap. The melt's height is fixed by an assumed volume for each oxide, which the added thickness mostly repeats.", "note": "This is one small glass. Its step scatters from glass to glass by 0.6 to 1.2 V, depending on the layer, so only the mean of many is a prediction. A state's shares are as the DFT code divides it among the atoms, and another division would give other shares.", "zero_of_the_shifts": "The blank only adds HfO₂ to HfO₂, which should shift nothing, yet its vacuum step lies 0.21 ± 0.05 V from that of the stack with no layer, for an unknown cause. So the zero of these shifts is unsure by about that much, and those from the blank were mostly more negative than the measured ones.", "threshold_shift_of_all_cells_V": {"mean": -0.358, "standard_error": 0.069, "cells": 128, "mean_from_the_stack_with_no_layer": -0.145}, "r2SCAN": {"vacuum_step_hafnia_less_silica_eV": -0.904, "slab_gap_eV": 4.061, "highest_filled_state_shares": {"Si": 0.01, "O": 0.93, "Hf": 0.05, "La": 0.01}, "lowest_empty_state_shares": {"Si": 0.0, "O": 0.39, "Hf": 0.61, "La": 0.0}, "threshold_shift_V": -0.54, "largest_force_left_eV_per_angstrom": 0.076, "dopants": {"La": {"effective_coordination_number": 4.54, "oxygen_bond_angstrom": 2.366, "share_of_its_oxygens_on_Si": 0.47, "share_of_its_oxygens_on_Hf": 0.53}}, "Si_O_Si_bridges": 45, "oxygens_on_one_Si": 6, "O_O_bonds": 0}, "structure_from_the_learned_potentials": {"cell_angstrom": [10.5, 10.5, 28.0], "elements": "Si O O O O O O Si O Si O O Si O Si Si O O O O O O O Si O Si Si Si O Si O O Si O Si O O O Si Si O O O O O O Si Si O O O O O O Si Si O O O O O Si Si O O O O Si O Si O Si Hf O O Hf O O Hf Hf Hf O O Hf O O Hf O O O O O O Hf Hf O O Hf O O O O O O O O Hf O O Hf O O Hf Hf O O Hf O O O O O O Hf O Hf O O O Hf O O O Hf Hf Hf Hf O O O O O Hf Hf O O O La O O La La O La", "tags": "1110101010101110100110010101011000111110100101100001110011010011010000012111122211122211212122121112111211122212212212112221211112122121212122221111111111", "positions_angstrom": [[9.339, 3.322, 12.66], [2.38, 10.32, 11.365], [9.9, 2.662, 13.98], [4.388, 4.452, 6.201], [3.851, 5.865, 12.856], [7.135, 4.186, 6.134], [4.575, 3.795, 11.402], [8.097, 5.47, 6.51], [8.868, 2.174, 11.566], [2.338, 1.19, 5.946], [6.594, 1.41, 9.927], [5.652, 2.505, 7.579], [5.538, 7.135, 9.757], [7.017, 6.441, 9.999], [8.652, 6.187, 12.964], [0.326, 8.301, 8.571], [7.914, 9.007, 11.604], [5.387, 7.601, 8.179], [7.51, 8.94, 7.112], [4.255, 1.304, 12.268], [4.662, 3.263, 14.051], [2.685, 3.723, 7.914], [7.8, 0.941, 7.703], [1.292, 3.592, 11.001], [9.202, 10.196, 5.557], [7.394, 2.423, 10.937], [0.176, 9.542, 5.888], [3.802, 5.239, 11.386], [9.549, 5.746, 5.809], [3.02, 1.267, 11.244], [9.339, 6.791, 11.591], [5.148, 8.707, 5.917], [6.307, 1.23, 8.35], [0.181, 9.492, 7.502], [1.535, 8.927, 11.281], [6.55, 2.469, 12.302], [9.441, 8.282, 9.432], [4.321, 6.15, 10.151], [7.357, 5.075, 9.214], [5.132, 10.328, 6.173], [8.315, 4.589, 12.819], [1.743, 5.409, 5.973], [5.978, 4.854, 8.415], [2.262, 4.868, 10.938], [0.517, 6.892, 7.78], [3.333, 1.707, 9.715], [5.002, 2.756, 12.606], [0.481, 6.482, 6.206], [0.49, 7.967, 5.421], [2.345, 2.781, 5.488], [3.814, 0.568, 5.628], [5.56, 8.218, 10.976], [1.527, 8.464, 9.691], [9.475, 9.293, 16.948], [2.765, 4.144, 6.343], [6.256, 7.944, 6.848], [0.084, 4.111, 11.893], [4.44, 7.559, 18.746], [8.501, 5.274, 8.085], [7.619, 3.815, 10.14], [6.557, 0.323, 5.51], [7.849, 10.387, 6.441], [6.594, 8.32, 12.268], [10.478, 9.221, 11.629], [1.267, 0.123, 5.316], [1.011, 2.85, 9.583], [5.297, 0.058, 7.799], [2.272, 2.344, 8.659], [1.971, 1.234, 7.529], [5.749, 4.013, 7.025], [7.004, 6.656, 6.23], [9.258, 8.32, 11.046], [9.847, 2.284, 22.249], [4.063, 2.626, 17.463], [6.698, 4.092, 18.71], [0.151, 5.758, 18.57], [1.488, 5.922, 17.068], [3.449, 4.033, 22.675], [2.007, 7.532, 21.154], [4.598, 5.781, 22.242], [2.657, 4.096, 17.115], [6.987, 9.363, 17.03], [4.165, 5.451, 17.235], [9.845, 5.784, 22.257], [5.847, 5.782, 20.657], [5.889, 0.531, 22.623], [0.296, 2.248, 18.543], [1.73, 4.019, 18.956], [8.698, 7.535, 22.684], [6.523, 6.595, 16.75], [8.701, 0.54, 22.684], [1.741, 0.554, 18.986], [8.698, 4.032, 22.679], [4.596, 9.279, 22.247], [0.365, 9.256, 18.561], [0.597, 9.277, 20.672], [4.489, 0.468, 18.721], [8.167, 3.806, 17.071], [9.679, 7.562, 18.804], [0.64, 4.035, 22.622], [7.043, 7.571, 19.016], [2.259, 4.242, 15.145], [9.692, 6.484, 14.14], [3.125, 9.28, 20.86], [9.076, 5.747, 17.136], [1.742, 9.276, 17.096], [2.932, 7.567, 17.305], [8.376, 2.285, 20.86], [0.641, 0.534, 22.622], [7.262, 7.534, 21.15], [9.701, 0.503, 18.874], [3.449, 7.532, 22.674], [9.848, 9.283, 22.259], [5.707, 5.992, 18.45], [8.375, 9.286, 20.873], [3.121, 5.782, 20.858], [8.286, 0.458, 17.429], [0.604, 2.283, 20.666], [2.949, 0.574, 15.235], [7.006, 0.482, 19.06], [0.595, 5.787, 20.67], [3.128, 2.281, 20.865], [5.89, 4.039, 22.622], [5.661, 2.147, 18.545], [3.45, 0.53, 22.678], [5.585, 9.27, 18.47], [1.581, 2.212, 16.936], [5.858, 9.121, 13.416], [1.713, 7.563, 19.036], [7.263, 0.535, 21.156], [9.413, 2.151, 16.92], [8.374, 5.785, 20.869], [5.889, 7.528, 22.618], [8.248, 7.626, 17.308], [7.26, 4.035, 21.15], [2.99, 0.505, 17.28], [4.596, 2.282, 22.254], [9.667, 3.936, 18.753], [5.85, 2.288, 20.672], [7.214, 4.273, 15.492], [0.639, 7.534, 22.632], [5.85, 9.278, 20.665], [2.011, 4.032, 21.149], [2.012, 0.531, 21.151], [1.972, 2.367, 11.894], [2.156, 8.063, 12.48], [7.127, 6.894, 13.016], [1.567, 2.22, 14.469], [3.085, 7.329, 15.267], [6.914, 2.001, 17.044], [3.776, 9.244, 14.129], [1.528, 6.213, 13.962], [4.219, 9.273, 16.875], [5.449, 5.352, 14.796]]}, "structure_after_r2SCAN": {"cell_angstrom": [10.5, 10.5, 28.0], "elements": "Si O O O O O O Si O Si O O Si O Si Si O O O O O O O Si O Si Si Si O Si O O Si O Si O O O Si Si O O O O O O Si Si O O O O O O Si Si O O O O O Si Si O O O O Si O Si O Si Hf O O Hf O O Hf Hf Hf O O Hf O O Hf O O O O O O Hf Hf O O Hf O O O O O O O O Hf O O Hf O O Hf Hf O O Hf O O O O O O Hf O Hf O O O Hf O O O Hf Hf Hf Hf O O O O O Hf Hf O O O La O O La La O La", "tags": "1110101010101110100110010101011000111110100101100001110011010011010000012111122211122211212122121112111211122212212212112221211112122121212122221111111111", "positions_angstrom": [[9.238, 3.359, 12.611], [2.424, 10.339, 11.324], [9.614, 2.701, 13.991], [4.388, 4.452, 6.201], [3.742, 5.9, 12.775], [7.135, 4.186, 6.134], [4.575, 3.823, 11.366], [8.097, 5.47, 6.51], [8.874, 2.196, 11.491], [2.338, 1.19, 5.946], [6.58, 1.38, 9.93], [5.652, 2.505, 7.579], [5.53, 7.138, 9.747], [7.007, 6.44, 10.003], [8.556, 6.249, 12.908], [0.326, 8.301, 8.571], [7.884, 9.079, 11.57], [5.387, 7.601, 8.179], [7.51, 8.94, 7.112], [4.322, 1.316, 12.214], [4.632, 3.301, 14.003], [2.685, 3.723, 7.914], [7.8, 0.941, 7.703], [1.288, 3.564, 10.987], [9.202, 10.196, 5.557], [7.382, 2.418, 10.901], [0.176, 9.542, 5.888], [3.756, 5.241, 11.324], [9.549, 5.746, 5.809], [3.078, 1.277, 11.211], [9.365, 6.902, 11.617], [5.148, 8.707, 5.917], [6.307, 1.23, 8.35], [0.181, 9.492, 7.502], [1.514, 8.993, 11.24], [6.571, 2.514, 12.284], [9.432, 8.305, 9.416], [4.304, 6.163, 10.117], [7.352, 5.082, 9.209], [5.132, 10.328, 6.173], [8.278, 4.668, 12.626], [1.743, 5.409, 5.973], [5.978, 4.854, 8.415], [2.232, 4.846, 10.845], [0.517, 6.892, 7.78], [3.369, 1.729, 9.685], [5.013, 2.793, 12.575], [0.481, 6.482, 6.206], [0.49, 7.967, 5.421], [2.345, 2.781, 5.488], [3.814, 0.568, 5.628], [5.535, 8.274, 10.91], [1.528, 8.481, 9.674], [9.193, 9.469, 16.768], [2.765, 4.144, 6.343], [6.256, 7.944, 6.848], [0.136, 4.044, 11.99], [4.146, 7.739, 18.589], [8.501, 5.274, 8.085], [7.606, 3.785, 10.076], [6.557, 0.323, 5.51], [7.849, 10.387, 6.441], [6.544, 8.394, 12.21], [10.459, 9.357, 11.555], [1.267, 0.123, 5.316], [0.989, 2.808, 9.58], [5.297, 0.058, 7.799], [2.272, 2.344, 8.659], [1.971, 1.234, 7.529], [5.749, 4.013, 7.025], [7.004, 6.656, 6.23], [9.243, 8.411, 11.025], [9.517, 2.464, 22.076], [3.772, 2.783, 17.302], [6.397, 4.266, 18.555], [-0.135, 5.944, 18.39], [1.21, 6.081, 16.862], [3.119, 4.213, 22.502], [1.676, 7.712, 20.981], [4.267, 5.961, 22.069], [2.37, 4.247, 16.961], [6.695, 9.538, 16.86], [3.885, 5.573, 17.147], [9.515, 5.964, 22.084], [5.517, 5.962, 20.484], [5.559, 0.711, 22.45], [-0.012, 2.422, 18.374], [1.42, 4.198, 18.788], [8.367, 7.715, 22.511], [6.229, 6.761, 16.606], [8.37, 0.72, 22.51], [1.431, 0.727, 18.813], [8.368, 4.212, 22.506], [4.266, 9.459, 22.074], [0.06, 9.434, 18.383], [0.266, 9.457, 20.499], [4.197, 0.642, 18.551], [7.894, 3.983, 16.911], [9.375, 7.752, 18.64], [0.31, 4.215, 22.449], [6.744, 7.757, 18.851], [2.113, 4.355, 14.973], [9.516, 6.517, 14.148], [2.794, 9.46, 20.687], [8.789, 5.933, 17.005], [1.465, 9.429, 16.937], [2.657, 7.726, 17.167], [8.046, 2.465, 20.687], [0.31, 0.714, 22.449], [6.932, 7.714, 20.977], [9.39, 0.672, 18.7], [3.119, 7.712, 22.501], [9.518, 9.463, 22.086], [5.419, 6.167, 18.309], [8.045, 9.466, 20.7], [2.791, 5.962, 20.685], [7.996, 0.639, 17.244], [0.273, 2.463, 20.493], [2.691, 0.698, 15.082], [6.705, 0.662, 18.878], [0.265, 5.966, 20.497], [2.798, 2.461, 20.692], [5.56, 4.218, 22.449], [5.375, 2.326, 18.368], [3.119, 0.71, 22.505], [5.301, 9.448, 18.304], [1.298, 2.373, 16.769], [5.805, 9.177, 13.368], [1.394, 7.707, 18.86], [6.933, 0.715, 20.982], [9.128, 2.328, 16.77], [8.044, 5.965, 20.696], [5.559, 7.708, 22.445], [7.964, 7.804, 17.146], [6.93, 4.215, 20.977], [2.704, 0.678, 17.134], [4.266, 2.462, 22.081], [9.373, 4.117, 18.59], [5.52, 2.468, 20.499], [7.057, 4.498, 15.296], [0.309, 7.714, 22.459], [5.52, 9.458, 20.492], [1.681, 4.212, 20.976], [1.682, 0.711, 20.978], [2.022, 2.364, 11.861], [2.078, 8.12, 12.449], [7.043, 6.946, 12.903], [1.313, 2.325, 14.332], [2.96, 7.43, 15.158], [6.624, 2.192, 16.867], [3.702, 9.378, 14.09], [1.346, 6.329, 13.894], [3.942, 9.441, 16.712], [5.161, 5.472, 14.716]]}, "run_times": ["melt and quench of 2 cells with the learned potential PET-MAD, 64 runs (154 atoms): 1,943 to 4,357 s each on 4 vCPUs (AMD EPYC, Intel Xeon).", "r²SCAN relaxation, 128 runs (154 atoms): 103 to 865 s each on 16 vCPUs (AMD EPYC, Intel Xeon).", "HSE06 single point, 4 runs (154 atoms): 361 to 417 s each on 16 vCPUs (AMD EPYC)."]}